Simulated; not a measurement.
{"formula": "Ba2NbWO6", "space_group": "Fm-3m", "property": "surface energy and band edges", "of": {"face": "(1 0 0)", "termination": "half a plane of Ba2O2, with NbWO4 at 2.03 Å, Ba2O2 at 4.08 Å and NbWO4 at 6.13 Å beneath it as cut"}, "method": {"name": "r²SCAN+U (U = 3 eV on W) on a slab, with HSE06 for the band edges that are marked so", "program": "dft"}, "notes": ["The cut leaves half of one plane on each side, and a face that ends in a whole plane can have very different values.", "The cut breaks 35.5 Ba–O (2.91 Å) and 5.9 W–O (2.10 Å) bonds per nm², for the two new faces together.", "With a U, the d or f electrons at a face may have several states, and no other was sought.", "The slab is bare and stoichiometric. A learned potential (PET-OMat) chose its cut and starting positions, from which r²SCAN+U relaxed it, with its middle held.", "The values leave out spin–orbit coupling.", "The remaining notes are on the crystal's structure and ground state.", "The gap in r²SCAN+U may be too narrow, but a U on Mo or W can also open a gap in a crystal that is really a metal.", "The magnetic orders were compared without spin–orbit coupling, which is strong on W, and can change which is lowest.", "r²SCAN+U can choose the wrong magnetic order, or give one to a crystal that really has none."], "caution": "Some of these results are doubtful; see the notes after them.", "structure": {"cell": {"a": 8.22}, "sites": [["Ba", "8c", 0.25, 0.25, 0.25], ["Nb", "4a", 0, 0, 0], ["W", "4b", 0.5, 0.5, 0.5], ["O", "24e", 0.2435, 0, 0]], "relaxed_in": "r²SCAN+U (U = 3 eV on W)", "starting_structure": "a calculated one from the Alexandria database", "slab": {"atoms": 60, "thickness_A": 24.6, "surface_cell": {"a": 5.82, "b": 5.82, "gamma": 90.0}}}, "values": {"surface_energy_J_per_m2": null, "ionisation_energy_eV": null, "electron_affinity_eV": null}, "ground_state": {"method": "r²SCAN+U", "program": "dft", "energy_above_hull_meV_per_atom": 30, "magnetic_order": "antiferromagnetic"}, "notes_on_the_results": {"notes": ["Those differ slightly, which adds to the error of any difference between the runs, and can by itself fail a check.", "The slab, or the cell that it's set against, may not have kept the crystal's state of spins and orbitals, since the slab has under a quarter of that cell's gap. So its figures are unreliable, and none is given as a value.", "The remaining notes are on the crystal's structure and ground state.", "The lowest calculated mixture of competing phases rests on the fitted energy of W, with which that metal's compounds are usually off by 0.1 eV for each of its atoms, and seldom by over 0.3. Alloys and other metal-rich compounds of W are left out in r²SCAN+U, and one of them might lower the mixture."], "on_the_method": {"known_error": "None applies, since it gives no value."}}, "run_times": {"this_property": ["The learned potential PET-OMat, first guess at the structure, which DFT may not use (20 atoms): 14 s on 4 vCPUs (AMD EPYC).", "The learned potential PET-OMat, screening and relaxations of candidate slabs, 4 runs: from 81 s (at most 96 atoms, 1 face) to 4.1 min (at most 200 atoms, 2 faces) on 16 vCPUs (Intel Xeon), summing to 10 min.", "r²SCAN+U single point, 2 runs (60 atoms, spin-polarised, cell with vacuum): 5.2 min (25 k-points) and 32 min (100 k-points) on 16 vCPUs (Intel Xeon).", "r²SCAN+U single point, 3 runs (20 atoms, spin-polarised): from 25 s (5×5×5 k-mesh) to 48 s (120 k-points) on 4 vCPUs (Intel Xeon), summing to 2.0 min.", "r²SCAN+U single point, 16 runs (spin-polarised): from 28 s (40 atoms, 6 k-points, cell with vacuum) to 19 min (100 atoms, 15 k-points, cell with vacuum) on 16 vCPUs, summing to 82 min.", "r²SCAN+U relaxation in a fixed cell, 10 runs (spin-polarised, cell with vacuum): from 86 s (40 atoms, 12 k-points, 7 steps) to 23 min (100 atoms, 12 k-points, 16 steps) on 16 vCPUs (Intel Xeon), summing to 65 min.", "HSE06 single point with band energies (20 atoms, 32 k-points, bands at 1 k-point, spin-polarised): 31 s on 16 vCPUs (AMD EPYC).", "PBEsol+U single point (20 atoms, 8 k-points, spin-polarised): 7 s on 4 vCPUs (AMD EPYC).", "HSE06 single point, 5 runs (spin-polarised): from 19 s (20 atoms, 32 k-points) to 16 min (60 atoms, 8 k-points, cell with vacuum) on 16 vCPUs, summing to 39 min.", "r²SCAN+U single point with band energies, 2 runs (20 atoms, bands at 1 k-point, spin-polarised): 18 s (32 k-points) and 23 s (64 k-points) on 4 vCPUs (Intel Xeon).", "r²SCAN+U single point with band energies, 2 runs (spin-polarised, cell with vacuum): 5.2 min (60 atoms, 20 k-points, bands at 22 k-points) and 7.3 min (100 atoms, 15 k-points, bands at 18 k-points) on 16 vCPUs (Intel Xeon).", "Together these used 66 vCPU-hours.", "These runs were for 5 cuts of its faces together."]}}